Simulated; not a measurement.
{"formula": "BaHgBr6", "space_group": "P2/m", "property": "relaxed structure and formation energy", "method": {"name": "r²SCAN+rVV10", "program": "dft"}, "notes": ["The values with spin–orbit coupling rest on a further run, with no atom moved. All the others leave it out.", "The hull is built from a list of measured and predicted phases of these elements, in the same method. Most of those were relaxed by a learned potential and then loosely by DFT, which in a few left the potential's cell as it was.", "A label such as Br1 counts that element's sites, in the structure's order.", "The formation energy is relative to bcc Ba, solid Hg and solid Br₂.", "Our list of phases has no other structure of this formula, so none was compared.", "The gap of a halide in r²SCAN+rVV10 is typically 25 to 35% too narrow, by our tests."], "values": {"formation_energy_eV_per_atom": -1.088, "energy_above_hull_meV_per_atom": 74, "cohesive_energy_eV_per_atom": 2.57, "band_gap_eV": 1.91, "gap_is_direct": false, "least_direct_gap_eV": 2.17, "density_g_per_cm3": 4.68, "volume_Å3_per_atom": 36.22, "magnetic_order": "none", "formation_energy_with_spin_orbit_eV_per_atom": -1.084, "band_gap_with_spin_orbit_eV": 1.86, "least_direct_gap_with_spin_orbit_eV": 2.12, "dimensions_of_bonding": 3, "is_polar": false, "nearest_neighbours_Å": {"Br–Br": 2.43, "Hg–Br": 2.58, "Ba–Br": 3.27}, "neighbours": {"Ba": "8 Br (4 at 3.27, 2 at 3.30 and 2 at 3.34 Å)", "Hg": "6 Br (2 at 2.58 and 4 at 3.05 Å, the nearest two 180° apart)", "Br1": "2 Br at 2.43 and 2.96 Å (172° apart) and 1 Ba at 3.34 Å", "Br2": "1 Br at 2.96 Å, 2 Hg at 3.05 Å and 1 Ba at 3.30 Å", "Br3": "1 Hg at 2.58 Å and 2 Ba at 3.27 Å"}, "lowest_mixture_of_other_formulas": [{"formula": "BaBr2", "space_group": "Pnma", "share_of_atoms": 0.375, "formation_energy_eV_per_atom": -2.556, "structure_is_from": "the Materials Project"}, {"formula": "HgBr2", "space_group": "Cmc2_1", "share_of_atoms": 0.375, "formation_energy_eV_per_atom": -0.542, "structure_is_from": "the Materials Project"}, {"formula": "Br2", "share_of_atoms": 0.25}], "energy_above_that_mixture_meV_per_atom": 74}, "structure": {"cell": {"a": 7.774, "b": 4.811, "c": 7.836, "beta": 98.6}, "sites": [["Ba", "1a", 0, 0, 0], ["Hg", "1e", 0.5, 0.5, 0], ["Br", "2m", 0.127, 0, 0.4265], ["Br", "2m", 0.4026, 0, 0.2042], ["Br", "2n", 0.1941, 0.5, 0.819]], "relaxed_in": "r²SCAN+rVV10", "before_relaxation": {"source": "a calculated one from the Alexandria database", "space_group": "P-1", "cell": {"a": 4.933, "b": 8.079, "c": 8.483, "alpha": 89.5, "beta": 74.4, "gamma": 87.33}, "sites": [["Ba", "1a", 0, 0, 0], ["Hg", "1e", 0.5, 0.5, 0], ["Br", "2i", 0.0283, 0.1099, 0.5944], ["Br", "2i", 0.0938, 0.3682, 0.8161], ["Br", "2i", 0.4207, 0.2213, 0.1665]]}}, "notes_on_the_results": {"notes": ["DFT reaches this structure both by itself and after a learned potential has taken the relaxation's first steps. No distortion of lower symmetry was looked for, except any that an order of spins or orbitals brings, so the crystal may be unstable against one.", "The crystal's relaxation began in space group P-1 with 8 atoms in the primitive cell, and ended within 0.03 Å of the higher symmetry of space group P2/m.", "Through its 8 Br, Ba shares edges with 2 Ba and 4 Hg. Through its 6 Br, Hg shares edges with 4 Ba and 2 Hg.", "No moments survive from a start with parallel spins.", "The band gap is indirect, from the zone-boundary point k = (0.5, 0.5, 0) to a point near k = (0.23, 0, −0.25). The least direct gap lies at a point near k = (0.28, 0.06, −0.2). Here k is in the reciprocal axes of the conventional cell."], "on_the_method": {"known_error": "On compounds with a large volume per atom in our tests, it missed measured formation enthalpies by 0.06 eV per atom and volumes by 1.7% on average. Its competing phases and elements may have used any of our builds. Put on one zero, their energies agreed within 0.13 meV per atom in nine of ten, but about one magnetic run in fifty ended in another state."}}, "run_times": {"relaxation_and_ground_state": ["The learned potential PET-MAD, first guess at the structure, which DFT may not use (8 atoms): 13 s on 4 vCPUs (Intel Xeon).", "r²SCAN+rVV10 single point, 3 runs (8 atoms): from 6 s (24 k-points) to 23 s (32 k-points, spin-polarised) on 4 vCPUs, summing to 50 s.", "r²SCAN+rVV10 relaxation, 5 runs (8 atoms): from 7 s (20 k-points, 9 steps) to 63 s (36 k-points, 9 steps) on 16 vCPUs (Intel Xeon), summing to 1.7 min.", "r²SCAN+rVV10 single point with band energies (8 atoms, 36 k-points, bands at 100 k-points): 5 s on 16 vCPUs (AMD EPYC).", "r²SCAN+rVV10 single point with band energies, 2 runs (8 atoms, 36 k-points): 20 s (bands at 31 k-points) and 21 s (bands at 15 k-points) on 4 vCPUs (Intel Xeon).", "r²SCAN+rVV10+SOC single point with band energies (8 atoms, 24 k-points, bands at 14 k-points): 11 s on 16 vCPUs (Intel Xeon).", "Together these used 39 vCPU-minutes."]}}